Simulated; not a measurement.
{"formula": "VSbSe3", "space_group": "Pnma", "property": "Bader charges", "method": {"name": "r²SCAN+rVV10, with Bader's analysis of the density", "program": "our DFT code", "known_error": "In our tests on over 100 crystals, our DFT code's and VASP's mean charges of an element differed by 0.01 e in the median, and by about 0.3 e at most, in perchlorates, where our DFT code's match a calculation with all the electrons."}, "notes": ["Sites are numbered by element in the order of the structure's list, and are given only where an element's atoms differ by 0.05 e or more.", "A Bader charge is not an oxidation state: in a salt it's usually smaller, and in an alloy it also counts how the atoms share the space.", "Our own script averages the atoms' charges, and gives any maximum of the density on a bond between two like atoms of a non-metal or metalloid to those atoms.", "The values leave out spin–orbit coupling.", "The remaining notes are on the crystal's structure and ground state.", "Without a U, the gap in r²SCAN+rVV10 of a compound with moments on an open d shell can be several times too narrow.", "r²SCAN+rVV10 can choose the wrong magnetic order, or give one to a crystal that really has none."], "structure": {"cell": {"a": 8.82, "b": 3.808, "c": 14.152}, "sites": [["V", "4c", 0.1309, 0.25, 0.0388], ["Sb", "4c", 0.0265, 0.25, 0.6478], ["Se", "4c", 0.0163, 0.25, 0.8838], ["Se", "4c", 0.1773, 0.25, 0.4875], ["Se", "4c", 0.281, 0.25, 0.201]], "relaxed_in": "r²SCAN+rVV10", "starting_structure": "a calculated one from the Alexandria database"}, "values": {"mean_charges_e": {"V": 1.36, "Sb": 1.0, "Se": -0.78}, "charges_of_unlike_sites_e": {"Se1": -0.89, "Se2": -0.8, "Se3": -0.66}, "mean_basin_volumes_Å3": {"V": 10.7, "Sb": 24.4, "Se": 27.9}}, "ground_state": {"method": "r²SCAN+rVV10", "program": "our DFT code", "energy_above_hull_meV_per_atom": 0, "magnetic_order": "ferromagnetic"}, "run_times": {"this_property": ["Our DFT code, r²SCAN+rVV10 single point with Bader charges (20 atoms, 96 k-points, spin-polarised): 61 s on 16 vCPUs (AMD EPYC)."]}}